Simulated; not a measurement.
{"formula": "UPb3", "space_group": "Pm-3m", "property": "plasma frequency and Fermi velocity", "method": {"name": "r²SCAN", "program": "The DFT code and BoltzTraP2 26.3.1", "known_error": "In our tests on 28 metals, its plasma frequencies missed the measured ones by 13% in the median and were mostly too high, most of all in the magnets Fe and FeSn, at 1.7 and 2.6 times the measured."}, "notes": ["BoltzTraP2 interpolated the bands from 3990 irreducible k-points. The sums over the Fermi surface are at 300 K, without spin–orbit coupling. The plasma frequency is Drude's, unscreened. All electrons are taken to have one mean free path λ, which isn't calculated. Correlations that make electrons heavier are left out.", "In reality an actinide's 5f bands are much changed by spin–orbit coupling and by correlation, which are left out, so these figures are only a rough guide wherever those bands reach the Fermi level.", "These are the figures of the magnetic order that is given, and can change much with that order.", "The remaining notes are on the crystal's structure and ground state.", "A partly filled 5f shell has several states in r²SCAN, and a calculation can end in one that is up to 0.1 eV per atom above the lowest, with another gap and another ranking of the magnetic orders. In our tests, r²SCAN's volumes for metals with moments on uranium ran from 4% too small to 7% too large.", "DFT can miss strong correlation in the 5f bands of uranium, so the real states at the Fermi level may be quite different.", "r²SCAN can give a metal moments that are too large, or that the real one lacks, and can choose the wrong order."], "caution": "The crystal's structure or ground state is in some doubt; see the notes after the results.", "values": {"plasma_frequency_eV": 5.23, "rms_fermi_velocity_1e5_m_per_s": 7.11, "resistivity_times_mean_free_path_1e-16_ohm_m2": 14.0}, "structure": {"cell": {"a": 4.859}, "sites": [["U", "1a", 0, 0, 0], ["Pb", "3c", 0, 0.5, 0.5]], "relaxed_in": "r²SCAN", "starting_structure": "a measured one from the Crystallography Open Database"}, "ground_state": {"method": "r²SCAN", "program": "dft", "energy_above_hull_meV_per_atom": 0, "magnetic_order": "antiferromagnetic", "kind_of_order_is_decided_in_this_method": false}, "notes_on_the_results": {"notes": ["On their own k-mesh, these sums have 0.59 states per eV and atom at the Fermi level.", "The remaining notes are on the crystal's structure and ground state.", "The ground state's moments on uranium are the spins alone, without the orbital moments that spin–orbit coupling brings. The real moments on uranium, and their order, may be quite different, and in many such metals they vanish.", "Relaxing the crystal in its magnetic order failed or led to another order, so its structure is not its own minimum.", "Its orders lie further apart than couplings of spins could put them, mostly by their fillings of the 5f orbitals, so the order is in doubt."]}, "run_times": {"this_property": ["r²SCAN single point with band energies, 15 runs (8 atoms, 350 k-points, spin-polarised): from 18 s (bands at 42 k-points) to 1.8 min (bands at 997 k-points) on 16 vCPUs (AMD EPYC), summing to 15 min.", "BoltzTraP2, band interpolation and Boltzmann transport, 5 runs (8 atoms): from 6 s (12 bands, 42 irreducible k-points) to 26 s (14 bands, 1,485 irreducible k-points) on 4 vCPUs (Intel Xeon), summing to 70 s.", "BoltzTraP2, band interpolation and Boltzmann transport (8 atoms, 14 bands, 3,990 irreducible k-points): 81 s on 32 vCPUs (AMD EPYC).", "Together these used 4.8 vCPU-hours."]}}